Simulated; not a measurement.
{"formula": "YBi2FeO6", "space_group": "R3", "property": "electric field gradients and quadrupole couplings", "method": {"name": "r²SCAN+U (U = 2.5 eV on Fe)", "program": "dft", "known_error": "In our tests on 74 crystals, none a known magnet or with a U, 83 quadrupole couplings lay typically 10% from the measured ones, but small ones can be far off, and in four salts with nearly degenerate d orbitals Fe's Mössbauer splittings were mostly 1.6 to 3 times too large."}, "notes": ["The gradients are for atoms at rest. Vzz is the tensor's principal value of largest size. A coupling is the size of eQVzz/h, for the isotope's tabulated quadrupole moment Q (Stone, IAEA, INDC(NDS)-0833, 2021, and for Bi arXiv:2503.19488). A site's number counts its element's sites in the structure's order. The gradients are calculated with harder PAW data than usual, which can change the gradients at elements other than Bi by about a tenth.", "Spin–orbit coupling is left out, which can move the gradients at and beside Bi. In our tests it moved some heavy elements' by next to nothing, and Bi's in Bi₂Se₃ by over half.", "The gradients are those of the magnetic state, whose order, uneven filling of the orbitals or slight distortion can give a site a gradient or an asymmetry that the structure's symmetry forbids. Where it makes a site's atoms differ, the largest is given. An NQR line leaves out the hyperfine field of that order, which would split it.", "The remaining notes are on the crystal's structure and ground state.", "In our tests on oxides, the gap in r²SCAN with a U missed measured ones by 0.5 eV on average, and was about as often too wide as too narrow.", "r²SCAN+U can choose the wrong magnetic order, or give one to a crystal that really has none."], "caution": "Some of these results are doubtful; see the notes after them.", "values": {"sites": {"Y": {"Vzz_1e21_V_per_m2": 6.44, "asymmetry": 0.0}, "Bi1": {"Vzz_1e21_V_per_m2": -29.7, "asymmetry": 0.0, "Vzz_axis": "along c", "isotope": "209Bi", "quadrupole_coupling_size_MHz": 303, "highest_NQR_line_MHz": 50.6}, "Bi2": {"Vzz_1e21_V_per_m2": -41.9, "asymmetry": 0.0, "Vzz_axis": "along c", "isotope": "209Bi", "quadrupole_coupling_size_MHz": 427, "highest_NQR_line_MHz": 71.2}, "Fe": {"Vzz_1e21_V_per_m2": 2.74, "asymmetry": 0.0}, "O1": {"Vzz_1e21_V_per_m2": 4.08, "asymmetry": 0.97, "isotope": "17O", "quadrupole_coupling_size_MHz": 2.53, "highest_NQR_line_MHz": 0.671}, "O2": {"Vzz_1e21_V_per_m2": 5.0, "asymmetry": 0.56, "isotope": "17O", "quadrupole_coupling_size_MHz": 3.1, "highest_NQR_line_MHz": 0.881}}}, "structure": {"cell": {"a": 5.824, "c": 14.546}, "sites": [["Y", "3a", 0, 0, 0], ["Bi", "3a", 0, 0, 0.218], ["Bi", "3a", 0, 0, 0.716], ["Fe", "3a", 0, 0, 0.5039], ["O", "9b", 0.0119, 0.4272, 0.7778], ["O", "9b", 0.05, 0.763, 0.6053]], "relaxed_in": "r²SCAN+U (U = 2.5 eV on Fe)", "starting_structure": "a calculated one from the Alexandria database"}, "ground_state": {"method": "r²SCAN+U", "program": "dft", "energy_above_hull_meV_per_atom": 87, "magnetic_order": "antiferromagnetic"}, "notes_on_the_results": {"notes": ["By Löwdin's projections, Bi1's p orbital along the axis of Vzz holds 0.60 electrons, and the two across it 0.53 each on average; Bi2's p orbital along the axis of Vzz holds 0.64 electrons, and the two across it 0.53 each on average. These counts move charge from anions to cations, so they compare only between sites with like neighbours, and to about 0.03 electron. In our tests an imbalance of under 0.2 electron followed the gradient poorly.", "Where the asymmetry is near 1, Vzz's sign and axis say little."]}, "run_times": {"this_property": ["r²SCAN+U single point with electric field gradients (20 atoms, 200 k-points, spin-polarised, 800 eV cutoff): 3.2 min on 16 vCPUs (AMD EPYC).", "r²SCAN+U single point (20 atoms, 200 k-points, spin-polarised): 2.3 min on 16 vCPUs (AMD EPYC).", "Together these used 89 vCPU-minutes."]}}